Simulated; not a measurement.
{"formula": "RbF", "space_group": "Fm-3m", "property": "the band gap in LAK, TASK, mTASK or HLE17, semilocal stand-ins for a hybrid", "method": {"name": "a meta-GGA made for gaps, starting from the crystal as relaxed in r²SCAN", "program": "VASP 6.6.1", "settings": {"functional": "mTASK"}, "run_in": "mTASK", "in_general": "Each meta-GGA is self-consistent on the ground state's structure and magnetic order, without spin–orbit coupling. In our tests against measured gaps, mean errors for s–p semiconductors and wide-gap insulators were: TASK +0.1 and −0.5 eV, mTASK +0.4 and +0.5, LAK −0.2 and −2.4, HLE17 −0.3 and −1.7, and r²SCAN −0.6 and −2.5. All were low for oxides with empty d shells, and TASK averaged −0.7 in oxides and fluorides. VASP gives the levels, and our own scripts find the band edges. Any check in GPAW calls Libxc through a wrapper of our own for LAK and HLE17, and makes some of its PAW files afresh."}, "values": {"band_gap_in_mTASK_in_eV": 10.58, "excess_of_the_least_direct_gap_over_the_band_gap_in_mTASK_in_eV": 0.12}, "structure": {"cell": {"a": 5.636}, "sites": [["Rb", "4a", 0, 0, 0], ["F", "4b", 0.5, 0.5, 0.5]], "relaxed_in": "r²SCAN", "starting_structure": "a measured one from the Crystallography Open Database"}, "notes_on_the_results": {"notes": ["Band gap in mTASK, by VASP, on the structure that r²SCAN gave: 10.58 eV, indirect, from X to Γ. The least direct gap is 10.70 eV, at Γ.", "Band gap in r²SCAN itself, by our DFT code in the ground state: 6.37 eV, indirect, from X to Γ."]}, "run_times": {"this_calculation": ["VASP, mTASK ground state and band-edge search (2 atoms, 6×6×6 k-mesh): 24 s on 16 vCPUs (AMD EPYC)."]}}